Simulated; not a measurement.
{"formula": "Mn2GeO4", "space_group": "Pnma", "property": "orbital make-up of the electronic states", "method": {"name": "r²SCAN+U (U = 1.7 eV on Mn), with Löwdin's projections of the states", "program": "our DFT code", "known_error": "In our tests on eleven compounds of Cr to Ni, VASP's U, which acts on other orbitals than our DFT code's, gave the d states 1 to 9 points more of the valence edge, in one made the lowest empty state another band's, and moved the d states' centre up by up to 0.4 eV and the anion's p down by up to 0.6 in the five where those were compared, while another choice of orbitals often changes a share by 10 to 60% of itself."}, "notes": ["Our DFT code projects the states on free atoms' orbitals, made orthogonal by Löwdin's method, and our own script averages over energy, so counts and shares are approximate.", "A shell's centre is the mean energy of the middle 80% of its filled states, over all its element's atoms, and its marks are the means around their 10% and 90% points. Its count includes its share of the bonds, so a formally empty shell has one too.", "What a shell has below the lowest energy that is counted, as in the 2s bands of N, O and F, is left out, so its count can be short.", "Energies are from the valence-band top, and states are counted down to −12 eV, or −17 for Ge 4s. A shell may have gaps between its marks, so its centre is a mean and needn't be a level. Weight in a distant band can pull a mark far out, and the centre too.", "The U lowers the filled states of the shell that it acts on and raises the empty ones, so these figures depend on its size.", "The shares of the highest filled and the lowest empty state are means over any states that are degenerate with them. Those within 0.3 eV can differ, since a flatter band nearby can outweigh that state.", "The remaining notes are on the crystal's structure and ground state.", "In our tests on oxides of divalent Mn or Ni, the gap in r²SCAN with a U was mostly too narrow, by up to 1.8 eV.", "r²SCAN+U can choose the wrong magnetic order, or give one to a crystal that really has none."], "caution": "Some of these results are doubtful; see the notes after them.", "structure": {"cell": {"a": 10.704, "b": 6.311, "c": 5.067}, "sites": [["Mn", "4a", 0, 0, 0], ["Mn", "4c", 0.2201, 0.25, 0.489], ["Ge", "4c", 0.4031, 0.25, 0.9341], ["O", "4c", 0.0537, 0.25, 0.7198], ["O", "4c", 0.4064, 0.25, 0.2775], ["O", "8d", 0.1652, 0.5295, 0.2743]], "relaxed_in": "r²SCAN+U (U = 1.7 eV on Mn)", "starting_structure": "a calculated one from the Materials Project"}, "values": {"filled_shells": {"Mn 3d": {"electrons_per_atom": 5.2, "centre_eV": -2.39, "lower_mark_eV": -4.9, "upper_mark_eV": -0.4}, "Ge 4s": {"electrons_per_atom": 0.5, "centre_eV": -8.26, "lower_mark_eV": -8.4, "upper_mark_eV": -6.3}, "Ge 4p": {"electrons_per_atom": 1.0, "centre_eV": -5.48, "lower_mark_eV": -6.4, "upper_mark_eV": -3.0}, "O 2p": {"electrons_per_atom": 5.1, "centre_eV": -3.96, "lower_mark_eV": -6.5, "upper_mark_eV": -1.5}}, "shares_within_0.3_eV_of_the_valence_band_top_percent": {"Mn 3d": 52, "O 2p": 45, "the rest": 2}, "shares_within_0.3_eV_of_the_conduction_band_bottom_percent": {"Ge 4s": 14, "O 2p": 10, "Mn 3d": 2, "Ge 4p": 2, "the rest": 72}, "shares_of_the_highest_filled_state_percent": {"O 2p": 52, "Mn 3d": 47, "the rest": 1}, "shares_of_the_lowest_empty_state_percent": {"Ge 4s": 14, "O 2p": 7, "Mn 3d": 2, "Ge 4p": 1, "the rest": 76}}, "ground_state": {"method": "r²SCAN+U", "program": "our DFT code", "energy_above_hull_meV_per_atom": 0, "magnetic_order": "antiferromagnetic"}, "notes_on_the_results": {"notes": ["The rest of the states lies in shells that aren't named, such as most elements' outer s, or in no orbital, as between the atoms. At the conduction-band bottom it is so large that the named shells are a poor description. Most metals' empty p shells aren't projected on, so their neighbours' counts and shares take in part of that weight."]}, "run_times": {"this_property": ["Our DFT code, r²SCAN+U single point with density of states (28 atoms, 60 k-points, 594-point k-mesh for the density of states, spin-polarised): 4.3 min on 16 vCPUs (AMD EPYC)."]}}